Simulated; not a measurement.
{"step": "CH3F* → CH3* + F*", "face": "hexagonal MoSi₂(10-11)", "about": "Part of a network of reactions for the thermal atomic layer deposition of MoSi2 on itself. The slab was cut from the crystal at rev-vdW-DF2's lattice (a = 4.612, c = 6.600 Å), and is 6.8 Å thick, with its lowest 45% of atoms held and Si outermost. In rev-vdW-DF2 it had the lowest surface energy, by only 0.7%, of 24 endings of 6 low-index faces that aren't polar, each in its smallest cell, at chemical potentials midway between those of the film's equilibria with its two neighbouring solids. In rev-vdW-DF2's tests of this slab with Cl, CO and an adatom, a finer k-mesh than the energies' moved an energy of adsorption by up to 0.02 eV (1.5%), a wider cell (where the site was the same) by 0.02 eV (1.3%), and more held layers by 0.03 eV (2.0%), where the percentages are of those energies' mean size. The solid MoSi2 of a cycle's reactions is the usual form, against which this one's static energy is +0.028 eV an atom in rev-vdW-DF2. The film is taken to be this form of the crystal, though it may grow in another, or be amorphous.", "method": "Plane-wave PAW DFT in our DFT code. rev-vdW-DF2 made the structures and vibrations, from starts that learned potentials proposed, and r²SCAN+rVV10, optB88-vdW and RPBE are single points on those structures. optB88-vdW is close kin to rev-vdW-DF2, so their agreement shows little, and RPBE has no dispersion, so it binds large fragments too weakly. A star marks what is adsorbed. Each fragment is alone in its cell on a clean face, where a film that grows is crowded and rough. Energies are electronic, with no zero-point energy unless they say so. The slab is Mo18Si42, with its lowest 27 atoms held, in a cell of 1.07 nm² by 22.5 Å, with a dipole correction. Its k-mesh is 2×2 shifted for structures and 3×3 for energies, which are extrapolated from a Gaussian smearing of 0.2 eV. Each energy had a search for lower electronic states. rev-vdW-DF2's also tested for a magnet, and the other methods have spin only where it found one. Wavenumbers are with the slab held still, so by the reduced mass the stretch of a bond to one of its atoms is too low, by up to about half where that atom is much the lighter. Reactants and products are each at their lowest found, and apart, from runs that aren't among those timed here. Free molecules and solids were relaxed in rev-vdW-DF2 too, in cells and meshes of their own, and each method has one cutoff for them and the slab. Atoms count as bonded within 1.22 times the sum of their covalent radii plus 0.1 Å, and hollows of different stacking aren't told apart.", "search": "The learned potential PET-MAD began 18 scans and 40 guesses with the bonds half made, and refined the lowest, which it also tried at 24 other places. Another learned potential climbed from 32 copies of the lowest tops. DFT tried 3 of the lowest paths, and a lower one may exist. Moves between sites and conformers are taken to be faster than the step. One calculator jumped between all these structures, which is the likely cause of any warning on its trajectory's energy.", "known_errors": ["Against 15 barriers of small molecules on Ru, Rh, Ir and NiAl, derived from measurements (three are those of functionals that match molecular beams, one of them RPBE), the mean absolute error was 0.41 eV (46% of the mean size) in rev-vdW-DF2, 0.50 (55%) in r²SCAN+rVV10, 0.35 (39%) in optB88-vdW and 0.16 (18%) in RPBE. On average rev-vdW-DF2 put the 7 from the gas 0.56 eV (77%) too low, the 5 splittings on the surface 0.29 eV (31%) too low and the 3 recombinations 0.28 eV (22%) too high. In rev-vdW-DF2, 29 differences between them of over 0.2 eV (0.87 on average) were 58% off, and 86% had the right sign. So rev-vdW-DF2 missed our pass mark (0.2 eV and 25%, with differences under 50% off and 85% right in sign). RPBE met it. Trends between faces are barely tested. No measured case had a halogen, a precursor or a large ligand, or was on Mo or a silicide.", "A random 162 steps were searched again on PET-MAD alone, about three times as hard and from another seed. In rev-vdW-DF2 its top was over 0.1 eV lower (about 14% of a typical barrier) in 24, and that much higher in 11. Only 10 of the lower ones were converged saddles that lead to the products, and those were at most 0.5 eV lower.", "As a test of the program alone, VASP made r²SCAN+rVV10 single points on the same structures for 1099 steps of smaller fragments without spin. Its barriers differed from our DFT code's by a mean 0.004 eV (0.6% of their mean size), and by at most 0.03."], "outcome": "The top is a saddle that was converged on DFT's forces, with a negative curvature along its mode. DFT relaxations from its two sides gave the structures before and after it. Those could stop at 0.05 eV/Å, so either may be a shelf and no true minimum.", "top_above_the_reactants_eV": {"rev-vdW-DF2": 0.73, "r²SCAN+rVV10": 0.71, "optB88-vdW": 0.71, "RPBE": 0.89, "range": "0.18 eV, 24% of their mean size (0.02 eV without RPBE)"}, "top_above_the_free_molecule_eV": {"rev-vdW-DF2": 0.49, "r²SCAN+rVV10": 0.45, "optB88-vdW": 0.42, "RPBE": 0.97, "range": "0.55 eV, 94% of their mean size (0.07 eV without RPBE)", "signs": "agree"}, "reaction_energy_eV": {"rev-vdW-DF2": -2.12, "r²SCAN+rVV10": -2.4, "optB88-vdW": -2.13, "RPBE": -1.95, "range": "0.45 eV, 21% of their mean size (0.28 eV without RPBE)", "signs": "agree"}, "rates": {"about": "By transition-state theory, at kT/h over the highest in free energy of the top and the two sides, with no tunnelling, diffusion or count of equivalent paths. Where two fragments meet, a constant is per site, and is to be multiplied by both coverages. The adsorbate's atoms vibrate harmonically on a rigid slab, with imaginary modes and those under 50 cm⁻¹ raised to that, which understates the entropy of what is loosely bound.", "°C": [200, 300, 400], "forward": {"rev-vdW-DF2_zero_point_change_to_the_top_eV": -0.09, "rev-vdW-DF2_prefactor_over_the_top_at_300_°C_per_s": "9.2e+11", "log10_rate_constant_per_s": {"rev-vdW-DF2": [5.1, 6.3, 7.2], "r²SCAN+rVV10": [5.3, 6.5, 7.4], "optB88-vdW": [5.3, 6.5, 7.4], "RPBE": [3.4, 4.9, 6.0], "range": [1.9, 1.6, 1.4], "range_without_RPBE": [0.2, 0.2, 0.2]}}, "backward": {"rev-vdW-DF2_zero_point_change_to_the_top_eV": -0.04, "rev-vdW-DF2_prefactor_over_the_top_at_300_°C_per_s": "6.4e+13", "log10_rate_constant_per_s": {"rev-vdW-DF2": [-16.2, -10.9, -7.2], "r²SCAN+rVV10": [-19.0, -13.2, -9.1], "optB88-vdW": [-16.0, -10.7, -7.0], "RPBE": [-16.0, -10.8, -7.1], "range": [3.0, 2.5, 2.1], "range_without_RPBE": [3.0, 2.5, 2.1]}}, "from_the_gas": {"about": "Of an ideal gas that is trapped at every collision, and then either leaves or takes this step, on 15 sites a nm².", "collisions_per_site_and_s_at_10_Pa": [14000.0, 13000.0, 12000.0], "log10_chance_per_collision": {"rev-vdW-DF2": [-6.9, -5.9, -5.2], "r²SCAN+rVV10": [-6.5, -5.6, -4.9], "optB88-vdW": [-6.2, -5.3, -4.6], "RPBE": [-12.0, -10.1, -8.7], "range": [5.8, 4.8, 4.1], "range_without_RPBE": [0.7, 0.6, 0.6]}}}, "in_rev-vdW-DF2": {"apart": {"CH3F*": "no bond to the slab", "CH3*": "C to 1 Si", "F*": "F to 1 Si"}, "along_the_path": {"before": {"eV_against_the_top_on_the_structures_mesh": -0.71, "parting_C1–F5_Å": 1.41, "bonded": "no bond to the slab"}, "top": {"eV_against_the_top_on_the_structures_mesh": 0.0, "parting_C1–F5_Å": 1.87, "bonded": "F to 1 Si"}, "after": {"eV_against_the_top_on_the_structures_mesh": -2.85, "parting_C1–F5_Å": 3.19, "bonded": "C to 1 Si; F to 1 Si"}}, "at_the_top": {"bonds_to_the_slab_Å": {"F5–Si(s)": [1.78]}, "own_bonds_Å": {"C1–H2": 1.09, "C1–H3": 1.09, "C1–H4": 1.09}, "bader_charge_e": -0.39, "bader_charges_e": {"C1": 0.1, "H2": 0.09, "H3": 0.09, "H4": 0.09, "F5": -0.76}, "work_function_eV": {"clean": 5.07, "with_it": 4.4}, "moment_of_the_cell_μB": 0.28, "largest_move_of_a_slab_atom_Å": 0.08, "wavenumbers_cm-1": "535i 23i 66 71 144 166 361 722 733 1054 1366 1370 3017 3186 3204", "structure_Å": "C1 0.00 0.00 2.54; H2 -0.78 0.75 2.40; H3 -0.20 -1.01 2.17; H4 0.72 0.12 3.35; F5 1.18 0.58 1.21; Si(s) 0.87 0.31 -0.52"}}, "notes": ["No barrier was sought between the gas and its adsorbed state."], "run_times": ["a search for a fragment's poses with the learned potential PET-MAD (65 atoms): 151 s on 16 vCPUs (Intel Xeon).", "a search for a step's saddles with the learned potential PET-MAD (65 atoms): 945 s on 16 vCPUs (Intel Xeon).", "rev-vdW-DF2 search for a saddle and its ends in our DFT code, with the learned potential PET-MAD choosing the steps, 2 runs (65 atoms): 695 to 1,592 s each on 16 vCPUs (AMD EPYC).", "rev-vdW-DF2 relaxation of a slab in our DFT code (60 atoms): 35 s on 16 vCPUs (Intel Xeon).", "rev-vdW-DF2 single point on a slab in our DFT code, with a search for lower electronic states, 4 runs (60 to 65 atoms): 17 to 237 s each on 16 vCPUs (AMD EPYC).", "r²SCAN+rVV10 single point on a slab in our DFT code, with a search for lower electronic states, 3 runs (60 to 65 atoms): 61 to 299 s each on 16 vCPUs (AMD EPYC, Intel Xeon).", "optB88-vdW single point on a slab in our DFT code, with a search for lower electronic states, 3 runs (60 to 65 atoms): 101 to 298 s each on 16 vCPUs (AMD EPYC, Intel Xeon).", "RPBE single point on a slab in our DFT code, with a search for lower electronic states, 3 runs (60 to 65 atoms): 34 to 165 s each on 16 vCPUs (AMD EPYC, Intel Xeon).", "searches for saddles and their ends with a learned potential, and not DFT (65 atoms): 36 s on one shared H100.", "rev-vdW-DF2 force constants of an adsorbate by finite differences in our DFT code, 2 runs (65 atoms): 643 to 747 s each on 16 vCPUs (Intel Xeon)."]}